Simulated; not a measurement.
{"material": "amorphous SiO₂/largely crystalline HfO₂ with an oxide layer of 75% Sc and 25% Ta", "family": "dipole layers between amorphous silica and largely crystalline hafnia", "design": {"dopant": "Ta", "codopant": "Sc", "share": 75}, "added_cations_1e14_per_cm2": {"Sc": 5.44, "Ta": 1.81}, "method": "Learned potentials made this structure. NEP89 quenched the two films, and PET-MAD relaxed them, and then, with every mass set to 25 u, melted the middle of the stack at 5000 K, held it at 3200 K for 4.5 ps, cooled it to 1400 K in 9 ps and then to 100 K, and relaxed it. r²SCAN at 500 eV (PAW, Γ point, dipole correction) then relaxed it for up to 12 steps, towards 0.12 eV/Å. Atoms tagged 0 stayed where the potentials put them, and those tagged 2 moved as one body. The undoped stacks' and crystalline oxides' values were calculated beforehand in the DFT code, with the same PAW files. A threshold shift is the vacuum step of a blank, which is the same stack with a layer of HfO₂, less this stack's.", "check_against_measurements": "This method missed its check: for six elements, differences between mean shifts were 0.32 V off, where 0.25 was allowed and predicting no change gives 0.44. That supports a large change's direction, and not its size. The other quantities are unchecked. Measured with Sc alone, in other stacks: −0.05 V for a whole film of its oxide, with fixed charge taken out (Adachi et al., ECS Transactions 11(4), 157, 2007).", "limits": "There is no silicon channel, gate metal or fixed charge, and the layer was put at the interface by hand. The potentials have no explicit long-range electrostatics. PET-MAD's energies favour large dipoles more than r²SCAN's do, so it probably exaggerates differences between layers. The slab's free faces can set its gap. The melt's height is fixed by an assumed volume for each oxide, which the added thickness mostly repeats.", "note": "This is one small glass. Its step scatters from glass to glass by 0.6 to 1.2 V, depending on the layer, so only the mean of many is a prediction. A state's shares are as the DFT code divides it among the atoms, and another division would give other shares.", "zero_of_the_shifts": "The blank only adds HfO₂ to HfO₂, which should shift nothing, yet its vacuum step lies 0.26 ± 0.05 V from that of the stack with no layer, for an unknown cause. So the zero of these shifts is unsure by about that much, and those from the blank were mostly more negative than the measured ones. This layer's mean shift is negative from the blank and positive from the stack with no layer, so the calculation doesn't show which way it moves a threshold.", "threshold_shift_of_all_cells_V": {"mean": -0.131, "standard_error": 0.081, "cells": 126, "mean_from_the_stack_with_no_layer": 0.129}, "r2SCAN": {"vacuum_step_hafnia_less_silica_eV": -1.787, "slab_gap_eV": 4.331, "highest_filled_state_shares": {"O": 0.95, "Si": 0.03, "Hf": 0.0, "Ta": 0.0, "Sc": 0.02}, "lowest_empty_state_shares": {"O": 0.39, "Si": 0.0, "Hf": 0.54, "Ta": 0.04, "Sc": 0.02}, "threshold_shift_V": 0.203, "largest_force_left_eV_per_angstrom": 0.07, "dopants": {"Sc": {"effective_coordination_number": 4.67, "oxygen_bond_angstrom": 2.043, "share_of_its_oxygens_on_Si": 0.52, "share_of_its_oxygens_on_Hf": 0.48}, "Ta": {"effective_coordination_number": 5.07, "oxygen_bond_angstrom": 1.919, "share_of_its_oxygens_on_Si": 0.4, "share_of_its_oxygens_on_Hf": 0.4}}, "Si_O_Si_bridges": 39, "oxygens_on_one_Si": 18, "O_O_bonds": 0}, "structure_from_the_learned_potentials": {"cell_angstrom": [10.5, 10.5, 29.0], "elements": "O O Si O O O O Si O O O Si O O O Si O Si Si O O O O O O O Si O Si Si O O O Si O O Si O Si O Si O O O O Si O O Si O Si O O O O Si O O Si O O Si Si O O Si Si O Si Si O O O Hf O Hf O Hf Hf Hf Hf Hf O O O O O Hf O O O O O O O Hf O Hf O Hf O Hf O O Hf O Hf O Hf O O O Hf O O O O Hf O O O O O Hf O Hf Hf O O O Hf O Hf O O O O Hf O Hf O O O O Ta O O O O Sc O O O Sc Sc O Ta O Sc O O Sc O O Sc O", "tags": "0111011001111001111101001101100101010000011001100000110001111011000011011112221212222212111212112221222111221211112221221212112112111111222221211111111111111111111111", "positions_angstrom": [[8.967, 6.445, 8.214], [0.771, 5.509, 16.208], [1.684, 4.133, 16.474], [4.942, 6.813, 9.74], [9.405, 0.626, 8.1], [8.17, 3.632, 12.424], [9.272, 4.921, 10.355], [9.169, 3.607, 6.345], [5.308, 5.463, 5.386], [0.13, 2.843, 12.064], [9.757, 3.618, 14.486], [8.257, 5.084, 11.581], [2.324, 9.057, 12.397], [7.286, 8.563, 7.978], [1.901, 3.538, 7.627], [1.009, 2.023, 10.982], [8.616, 10.36, 10.674], [2.048, 4.31, 9.009], [9.698, 10.381, 9.477], [2.74, 9.741, 9.857], [4.008, 9.13, 7.467], [3.616, 4.688, 9.161], [6.119, 5.39, 7.819], [0.86, 5.498, 8.887], [7.569, 8.981, 12.658], [6.183, 9.72, 10.403], [3.455, 10.267, 8.462], [4.835, 2.901, 13.918], [2.822, 10.252, 11.417], [6.698, 5.622, 6.267], [3.082, 10.198, 5.305], [0.312, 0.891, 10.071], [2.336, 0.606, 7.638], [0.551, 6.908, 15.328], [7.866, 4.524, 5.92], [2.385, 3.794, 15.107], [9.377, 0.523, 6.473], [7.292, 7.122, 5.911], [1.704, 3.716, 6.024], [3.676, 7.601, 5.171], [1.979, 0.696, 6.043], [2.018, 1.097, 11.827], [9.49, 8.843, 14.155], [3.804, 6.419, 7.351], [4.608, 0.813, 8.985], [4.69, 1.933, 15.237], [6.147, 1.922, 10.838], [8.884, 2.026, 6.021], [8.414, 7.812, 8.888], [9.402, 3.874, 7.93], [4.685, 5.792, 8.542], [0.396, 0.261, 5.896], [1.706, 3.22, 10.158], [6.04, 1.059, 15.397], [2.661, 4.949, 5.461], [9.754, 5.168, 8.835], [0.123, 4.007, 5.663], [8.959, 1.329, 13.345], [7.542, 9.222, 11.094], [3.402, 8.543, 14.789], [7.827, 7.749, 10.391], [7.172, 8.71, 6.344], [9.432, 2.859, 13.123], [4.331, 0.242, 11.672], [8.358, 9.813, 5.975], [4.127, 9.036, 5.85], [3.829, 6.07, 5.768], [2.122, 2.226, 5.468], [2.674, 7.887, 13.453], [5.355, 0.608, 10.443], [5.762, 9.239, 5.678], [9.769, 8.792, 9.041], [6.711, 5.077, 11.189], [7.058, 1.534, 17.032], [0.597, 6.755, 19.378], [3.861, 9.409, 22.294], [0.359, 5.528, 23.774], [2.108, 1.572, 23.398], [5.899, 4.836, 16.352], [7.356, 4.165, 22.304], [5.609, 5.94, 19.767], [2.109, 6.825, 23.402], [9.099, 5.575, 21.822], [7.361, 7.973, 23.829], [9.097, 0.324, 21.811], [0.359, 7.971, 23.825], [3.86, 9.578, 20.191], [0.358, 4.162, 22.3], [7.334, 9.962, 20.232], [0.32, 4.318, 20.126], [5.999, 1.923, 18.782], [5.612, 8.295, 22.013], [5.604, 4.654, 18.298], [2.108, 5.574, 21.819], [7.197, 7.158, 19.451], [0.216, 8.333, 18.222], [7.356, 2.72, 23.827], [7.358, 9.411, 22.294], [9.105, 3.049, 22.01], [8.915, 5.854, 19.583], [9.108, 8.295, 22.01], [0.358, 9.41, 22.296], [7.353, 0.278, 23.768], [8.642, 1.793, 18.614], [7.32, 8.217, 17.579], [0.33, 9.42, 20.124], [9.104, 1.574, 23.396], [5.607, 3.048, 22.013], [2.147, 0.155, 19.685], [5.61, 5.577, 21.821], [3.551, 1.38, 19.123], [0.784, 0.34, 15.04], [9.05, 4.734, 15.952], [6.224, 9.936, 17.859], [3.86, 0.275, 23.767], [2.11, 3.045, 22.008], [0.359, 2.718, 23.82], [9.17, 0.213, 19.727], [5.606, 0.325, 21.809], [3.859, 7.97, 23.825], [0.5, 1.422, 19.681], [2.109, 8.295, 22.01], [7.4, 4.683, 20.239], [5.61, 6.824, 23.407], [2.505, 4.403, 17.889], [10.246, 2.994, 18.704], [5.606, 1.571, 23.397], [8.682, 6.255, 12.588], [7.18, 8.353, 15.5], [0.35, 0.277, 23.767], [5.492, 0.181, 19.606], [0.541, 3.052, 16.906], [2.268, 5.579, 19.686], [9.068, 9.486, 18.17], [9.075, 7.077, 17.766], [9.11, 4.579, 18.051], [7.355, 5.528, 23.784], [9.107, 6.825, 23.406], [3.855, 2.717, 23.827], [3.859, 4.162, 22.301], [2.106, 0.322, 21.814], [4.495, 5.629, 15.178], [3.858, 5.527, 23.776], [3.836, 4.258, 20.214], [7.982, 7.495, 13.911], [0.922, 8.129, 16.294], [7.391, 5.622, 15.204], [7.488, 3.393, 16.369], [9.508, 6.59, 15.042], [3.534, 4.641, 13.74], [1.801, 9.768, 17.92], [1.368, 7.042, 13.96], [3.44, 0.971, 15.493], [5.158, 6.334, 11.593], [2.31, 9.988, 15.929], [6.132, 7.091, 13.399], [9.529, 0.104, 14.661], [5.823, 6.91, 17.072], [5.948, 3.305, 12.14], [8.593, 0.541, 16.166], [3.549, 6.717, 12.829], [4.29, 3.114, 18.549], [4.795, 3.012, 16.512], [4.395, 4.491, 11.968], [5.218, 7.531, 15.136], [3.781, 6.779, 19.533]]}, "structure_after_r2SCAN": {"cell_angstrom": [10.5, 10.5, 29.0], "elements": "O O Si O O O O Si O O O Si O O O Si O Si Si O O O O O O O Si O Si Si O O O Si O O Si O Si O Si O O O O Si O O Si O Si O O O O Si O O Si O O Si Si O O Si Si O Si Si O O O Hf O Hf O Hf Hf Hf Hf Hf O O O O O Hf O O O O O O O Hf O Hf O Hf O Hf O O Hf O Hf O Hf O O O Hf O O O O Hf O O O O O Hf O Hf Hf O O O Hf O Hf O O O O Hf O Hf O O O O Ta O O O O Sc O O O Sc Sc O Ta O Sc O O Sc O O Sc O", "tags": "0111011001111001111101001101100101010000011001100000110001111011000011011112221212222212111212112221222111221211112221221212112112111111222221211111111111111111111111", "positions_angstrom": [[8.967, 6.445, 8.214], [0.791, 5.484, 16.252], [1.7, 4.108, 16.525], [4.954, 6.795, 9.755], [9.405, 0.626, 8.1], [8.202, 3.59, 12.431], [9.271, 4.898, 10.354], [9.169, 3.607, 6.345], [5.308, 5.463, 5.386], [0.149, 2.772, 12.086], [9.77, 3.582, 14.509], [8.273, 5.044, 11.595], [2.337, 9.034, 12.414], [7.286, 8.563, 7.978], [1.901, 3.538, 7.627], [1.037, 1.998, 10.975], [8.685, 10.322, 10.716], [2.044, 4.311, 9.009], [9.718, 10.371, 9.472], [2.744, 9.716, 9.849], [4.008, 9.13, 7.467], [3.611, 4.694, 9.168], [6.119, 5.39, 7.819], [0.86, 5.498, 8.887], [7.572, 8.938, 12.673], [6.256, 9.737, 10.373], [3.455, 10.267, 8.462], [4.876, 2.883, 13.992], [2.845, 10.213, 11.41], [6.698, 5.622, 6.267], [3.082, 10.198, 5.305], [0.347, 0.87, 10.058], [2.336, 0.606, 7.638], [0.553, 6.878, 15.367], [7.866, 4.524, 5.92], [2.409, 3.777, 15.162], [9.377, 0.523, 6.473], [7.292, 7.122, 5.911], [1.704, 3.716, 6.024], [3.676, 7.601, 5.171], [1.979, 0.696, 6.043], [2.079, 1.087, 11.8], [9.519, 8.796, 14.154], [3.804, 6.419, 7.351], [4.608, 0.813, 8.985], [4.713, 1.911, 15.312], [6.133, 1.91, 10.865], [8.884, 2.026, 6.021], [8.414, 7.812, 8.888], [9.402, 3.874, 7.93], [4.685, 5.792, 8.542], [0.396, 0.261, 5.896], [1.695, 3.224, 10.162], [6.064, 1.043, 15.498], [2.661, 4.949, 5.461], [9.754, 5.168, 8.835], [0.123, 4.007, 5.663], [8.959, 1.291, 13.405], [7.577, 9.204, 11.108], [3.417, 8.513, 14.814], [7.85, 7.735, 10.397], [7.172, 8.71, 6.344], [9.453, 2.809, 13.146], [4.372, 0.146, 11.659], [8.358, 9.813, 5.975], [4.127, 9.036, 5.85], [3.829, 6.07, 5.768], [2.122, 2.226, 5.468], [2.682, 7.867, 13.479], [5.374, 0.587, 10.432], [5.762, 9.239, 5.678], [9.772, 8.788, 9.019], [6.723, 5.053, 11.23], [7.127, 1.473, 17.106], [0.64, 6.702, 19.44], [3.903, 9.364, 22.373], [0.402, 5.483, 23.853], [2.15, 1.528, 23.476], [5.916, 4.801, 16.406], [7.399, 4.12, 22.383], [5.638, 5.872, 19.84], [2.152, 6.78, 23.481], [9.142, 5.531, 21.901], [7.404, 7.928, 23.908], [9.139, 0.28, 21.89], [0.401, 7.926, 23.904], [3.906, 9.53, 20.272], [0.401, 4.117, 22.378], [7.378, 9.918, 20.316], [0.35, 4.253, 20.206], [6.026, 1.86, 18.819], [5.654, 8.25, 22.092], [5.64, 4.608, 18.362], [2.15, 5.53, 21.898], [7.22, 7.086, 19.48], [0.256, 8.287, 18.288], [7.399, 2.675, 23.906], [7.401, 9.366, 22.373], [9.148, 3.004, 22.089], [8.948, 5.797, 19.639], [9.15, 8.25, 22.089], [0.4, 9.365, 22.374], [7.396, 0.233, 23.847], [8.695, 1.738, 18.684], [7.368, 8.147, 17.611], [0.372, 9.366, 20.201], [9.147, 1.53, 23.475], [5.649, 3.004, 22.092], [2.198, 0.093, 19.751], [5.652, 5.532, 21.899], [3.585, 1.333, 19.201], [0.813, 0.294, 15.077], [9.071, 4.676, 15.998], [6.281, 9.859, 17.945], [3.903, 0.23, 23.846], [2.153, 3.001, 22.086], [0.401, 2.674, 23.898], [9.216, 0.162, 19.799], [5.648, 0.281, 21.888], [3.902, 7.925, 23.903], [0.555, 1.366, 19.725], [2.151, 8.251, 22.089], [7.441, 4.634, 20.316], [5.653, 6.779, 23.486], [2.51, 4.366, 17.953], [10.295, 2.947, 18.762], [5.649, 1.526, 23.476], [8.715, 6.208, 12.609], [7.221, 8.286, 15.534], [0.393, 0.233, 23.846], [5.538, 0.125, 19.669], [0.554, 3.022, 16.947], [2.303, 5.526, 19.759], [9.111, 9.428, 18.257], [9.119, 7.019, 17.816], [9.15, 4.525, 18.118], [7.398, 5.484, 23.863], [9.15, 6.781, 23.485], [3.898, 2.673, 23.905], [3.901, 4.117, 22.38], [2.148, 0.278, 21.893], [4.535, 5.598, 15.21], [3.901, 5.483, 23.855], [3.878, 4.207, 20.288], [8.01, 7.452, 13.921], [0.907, 8.103, 16.338], [7.407, 5.553, 15.246], [7.517, 3.341, 16.447], [9.516, 6.54, 15.074], [3.556, 4.619, 13.785], [1.847, 9.704, 17.986], [1.379, 7.026, 14.004], [3.469, 0.938, 15.568], [5.169, 6.31, 11.613], [2.334, 9.946, 15.985], [6.16, 7.04, 13.428], [9.562, 0.049, 14.692], [5.846, 6.866, 17.098], [5.96, 3.277, 12.182], [8.626, 0.422, 16.216], [3.567, 6.694, 12.868], [4.328, 3.064, 18.607], [4.775, 3.01, 16.568], [4.418, 4.465, 12.013], [5.246, 7.493, 15.164], [3.812, 6.718, 19.585]]}, "run_times": ["melt and quench of 2 cells with the learned potential PET-MAD, 64 runs (166 atoms): 2,144 to 5,477 s each on 4 vCPUs (AMD EPYC, Intel Xeon).", "r²SCAN relaxation, 127 runs (166 atoms): 121 to 1,001 s each on 16 vCPUs (AMD EPYC, Intel Xeon).", "HSE06 single point, 4 runs (166 atoms): 422 to 528 s each on 16 vCPUs (AMD EPYC)."]}